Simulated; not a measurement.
{"formula": "GeO2", "space_group": "P3_121", "property": "point defect", "of": {"defect": "F on O's site"}, "method": {"name": "HSE06 supercell at one k-point, with the atoms relaxed from where r²SCAN left them after a search in PBEsol, and corrected for its size, with r²SCAN's changes of energy in a larger supercell of 162 atoms", "program": "VASP 6.6.1, with our DFT code for the band gap and the permittivities, and pydefect 0.10.1 for the correction", "known_error": "Twenty donors' levels were 0.13 eV from measured ones on average, but the eight deeper than 0.1 eV were 0.3 off and the worst 1.2; those tests had no larger supercell and no relaxation in the hybrid."}, "notes": ["Charges from +1 to −1 were calculated, in a supercell of 72 atoms whose images lie 10.0 Å apart. There, at one mean-value k-point, away from Γ, VASP relaxed ten defect structures with PBEsol, and then, with r²SCAN, the best at each charge that the defect held. A relaxation stops, often at its first step in the second functional, once it is predicted to gain under 4 meV more in the first or 8 meV in the second, and that gain is counted. One that runs out of steps may have up to 50 meV left. The size correction (after Kumagai and Oba) uses a static permittivity of 5.9 to 6.0 by axis.", "Only the nearest neighbours are listed, so longer bonds may be left out.", "The remaining notes are on the crystal's structure and ground state.", "A real form can lie above another if it is made at high pressure or temperature. DFT can also misrank two forms, as r²SCAN puts rutile above anatase, and hcp Co above bcc.", "The gap in r²SCAN is typically 20 to 30% too narrow, by our tests."], "caution": "Some of these results are doubtful; see the notes after them.", "values": {"host_band_gap_eV": 5.59, "stable_charges": [1, -1], "transition_levels": [{"charges": "+1/-1", "above_valence_band_eV": 4.16, "below_conduction_band_eV": 1.43}]}, "structure": {"cell": {"a": 4.988, "c": 5.676}, "sites": [["Ge", "3a", 0.4511, 0, "1/3"], ["O", "6c", 0.093, 0.6969, 0.4233]], "relaxed_in": "r²SCAN", "starting_structure": "a measured one from the Crystallography Open Database"}, "ground_state": {"method": "r²SCAN", "program": "our DFT code", "energy_above_hull_meV_per_atom": 58, "magnetic_order": "none"}, "notes_on_the_results": {"notes": ["VASP then relaxed the perfect cell and three of the defect's structures in HSE06, on the same lattice. The perfect cell's atoms moved by up to 0.02 Å, which gained 0.10 eV, and the defect's structures were given the same moves beforehand. The valence-band top is the perfect cell's highest level, moved by r²SCAN's step from its k-point to the true top. The gap of 5.59 eV is HSE06's by our DFT code on r²SCAN's structure, plus the 0.13 eV by which relaxing widened it at the cell's k-point.", "With r²SCAN, VASP also relaxed the states that are stable or nearly so in a larger supercell, of 162 atoms whose images lie 14.3 Å apart, and corrected them likewise. That changed their energies by +0.01 eV at +1, +0.01 eV at 0 and 0.00 eV at −1. HSE06 wasn't run in that cell, and its energies at those charges are given the same changes.", "As the Fermi level rises through the gap, the defect's charge goes from +1 to −1. (+1/−1) lies 4.16 eV above the valence-band top and 1.43 eV below the conduction-band bottom. It takes more than one electron at once (negative U), and there the charge 0 lies 0.47 eV higher.", "Counting from the valence-band top, the study from r²SCAN's energies, in HSE06's gap of 5.46 eV on r²SCAN's structure, has (+1/−1) at 4.07 eV.", "At a charge of +1, it has 2 Ge at 1.88 to 1.92 Å, where O had 2 Ge at 1.74 Å. At a charge of −1, it has 2 Ge at 2.08 to 2.14 Å and 1 O at 2.43 Å, where O had 2 Ge at 1.74 Å, and lies 1.3 Å off the site.", "The defect's own relaxation in HSE06 gained 0.01 eV at +1, 0.02 eV at 0 and 0.01 eV at −1.", "The following capture's numbers are only for information, and aren't settled, since one of its two states isn't counted as stable. At a charge of −1 the defect can capture a hole from the valence-band top, which frees 3.70 eV. The atoms then move, by 10.5 amu^½ Å in mass-weighted distance, and give 2.46 eV to phonons, so the emission peaks at 1.24 eV. Of that relaxation, 0.30 eV is the correction for the cell's size, mostly for the ions' polarisation beyond it. The motion and its forces are only those within the cell. By the forces that set off that motion, the phonons' mean energy is 38 meV, and so the Huang–Rhys factor is 64. That makes the band 0.72 eV wide at half its height in the cold, and 0.91 eV at 300 K. The two states' parabolas cross 0.16 eV up, which is the classical barrier to capture without light. Any error in HSE06's gap passes into these energies. This capture is at the level (0/−1), 3.70 eV above the valence-band top and 1.90 eV below the conduction-band bottom. That isn't among the levels above, since the state at a charge of 0 misses being stable by 0.47 eV where it comes nearest. In that state, with one unpaired electron and 47% of the atoms' spin on one Ge, it has 1 Ge at 1.76 Å, where O had 2 Ge at 1.74 Å, and lies 0.6 Å off the site.", "HSE06 often makes so wide a gap too narrow, by a few tenths of an eV or, in the widest, by over 2 eV, so levels may lie further from one edge or both than is given, and one just inside the true gap may be missed.", "The remaining notes are on the crystal's structure and ground state.", "The crystal lies 58 meV per atom above another structure of this formula, one from the Materials Project in space group P4_2/mnm."]}, "run_times": {"this_property": ["Our DFT code, r²SCAN single point (9 atoms, 100 k-points): 4 s on 4 vCPUs (AMD EPYC).", "Our DFT code, HSE06 single point with band energies (9 atoms, 4×4×4 k-mesh, bands at 3 k-points): 20 s on 16 vCPUs (AMD EPYC).", "Our DFT code, r²SCAN single point with band energies (9 atoms, 144 k-points, bands at 4 k-points): 5 s on 4 vCPUs (AMD EPYC).", "Our DFT code, r²SCAN DFPT Γ-point phonons, permittivity and Born charges with their ground state (9 atoms, 100 k-points, 100-point k-mesh for the density and further k-points of its own for the field's response): 9 s on 16 vCPUs (AMD EPYC).", "pydefect, finite-size charge corrections, 14 runs: 2 to 3 s each on 4 vCPUs, summing to 34 s.", "Its runs, timed or not, include those on the perfect crystal, and the semilocal search for the defect's structures."]}}